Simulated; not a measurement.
{"formula": "Hf3PdAl3", "space_group": "Cmcm", "property": "optical response and colour of a metal", "method": {"name": "r²SCAN", "program": "dft", "known_error": "In our tests on 21 metals, its reflectance near 633 nm missed the measured one by 4 percentage points in the median, but by 19 to 28 in copper, TiN and AuAl₂, and in an earlier test by 38 in VN."}, "notes": ["The spectrum is that of independent particles, without local fields or spin–orbit coupling. The free electrons' damping isn't calculated, but taken as 0.1 eV. The transitions between bands are smeared by 0.1 eV, and their lifetimes, which would smooth peaks and dips, are left out.", "A reflectance is a flat surface's at normal incidence, and the colour is that of its mirror reflection in daylight. They and ε are means over polarisations. The film is free-standing and has that mean ε, and the sunlight is AM1.5G. The sphere is far smaller than the wavelength, and a value for a range is a mean over photon energy.", "The lowest plasmon is taken as the first energy at which ε₁ rises through zero with an ε₂ under 2, or under 5 if that zero is sharp. The strongest peak of energy loss can lie far higher. Over 8 eV ε₁ often grazes zero, so the plasmon can be many eV wide, and another zero could have counted. Its energy hasn't been tested against measurement."], "values": {"unscreened_plasma_energy_of_free_electrons_eV": 3.95, "least_unscreened_plasma_energy_over_polarisations_eV": 2.4, "polarisation_of_plasmon_and_onset": "along a", "lowest_plasmon_eV": 17.16, "interband_onset_eV": null, "reflectance_percent": {"450 nm": 45, "550 nm": 47, "633 nm": 52, "650 nm": 53}, "permittivity_at_633_nm": {"ε1": -0.79, "ε2": 16}, "interband_ε2": {"0.5 eV": 48, "0.75 eV": 36, "1 eV": 28, "1.25 eV": 29, "1.5 eV": 24, "2 eV": 15, "3 eV": 12, "5 eV": 9.8}, "plasmonic_quality_−ε1/ε2_at_633_nm": 0.05, "colour_CIELAB": {"L*": 75, "a*": 3, "b*": 3, "C*": 4}, "sunlight_absorbed_by_an_opaque_piece_percent": 45, "daylight_through_a_10_nm_film_percent": 30, "width_of_hyperbolic_range_eV": 0.0, "absorption_of_a_small_sphere_in_water_um2_per_um3": {"400 to 700 nm": 17, "700 to 1350 nm": 5.4}, "mean_interband_ε2_from_800_to_2500_nm": 32}, "structure": {"cell": {"a": 3.378, "b": 10.717, "c": 14.089}, "sites": [["Hf", "4c", 0, 0.0091, 0.25], ["Hf", "8f", 0, 0.307, 0.5935], ["Pd", "4a", 0, 0, 0], ["Al", "4c", 0, 0.2725, 0.25], ["Al", "8f", 0, 0.4107, 0.1037]], "relaxed_in": "r²SCAN", "starting_structure": "a calculated one from the Alexandria database"}, "ground_state": {"method": "r²SCAN", "program": "dft", "energy_above_hull_meV_per_atom": 84, "magnetic_order": "none"}, "notes_on_the_results": {"notes": ["The free electrons' plasma energy is 3.95 eV (5.7 along a, 2.9 along b and 2.4 along c). The plasmon is given for light polarised along a, where the crystal conducts best. That polarisation's ε₁ first rises through zero at 3.48 eV, but with an ε₂ of 8.9 that is too damped to count as a plasmon. The lowest zero that is sharp, or has little loss, is the plasmon at 17.16 eV.", "For light polarised along a, the ε₂ of the transitions between bands is already over 1 at 0.3 eV, the lowest energy that is looked at, so no onset is given. A clear window, in which it stays under 1 just above the plasmon, is looked for only where the plasmon lies under 5 eV.", "At 633 nm, by axis, ε is −6.5 + 14i along a, 2.8 + 14i along b and 1.3 + 19i along c. Depending on the polarisation, it reflects 59% along a, 45% along b and 52% along c, a contrast of 14 points.", "The absorption of a small sphere of it in water has no strong, clear peak between 0.5 and 5 eV, but rises to 48 μm² per μm³ by 5 eV. The sphere's plasmon needs ε₁ near −3.5 and a small ε₂.", "From 0.31 eV to 3.48 eV, ε₁ is negative for one polarisation and positive for another, and that is the widest of several such stretches. But to count as hyperbolic it has to be larger in size than ε₂ in both, and no such range is 0.05 eV wide. Within that stretch it comes nearest at 1.00 eV, where ε is −20 + 29i along a, 3.2 + 29i along b and 13 + 30i along c."]}, "run_times": {"this_property": ["r²SCAN single point with independent-particle optics (14 atoms, 324 k-points, 225 bands, k·p interpolation between the k-points): 2.2 min on 16 vCPUs (Intel Xeon)."]}}